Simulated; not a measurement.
{"material": "amorphous SiO₂/largely crystalline HfO₂ with an oxide layer of 50% La and 50% Th", "family": "dipole layers between amorphous silica and largely crystalline hafnia", "design": {"dopant": "Th", "codopant": "La", "share": 50}, "added_cations_1e14_per_cm2": {"La": 3.63, "Th": 3.63}, "method": "Learned potentials made this structure. NEP89 quenched the two films, and PET-MAD relaxed them, and then, with every mass set to 25 u, melted the middle of the stack at 5000 K, held it at 3200 K for 4.5 ps, cooled it to 1400 K in 9 ps and then to 100 K, and relaxed it. r²SCAN at 500 eV (PAW, Γ point, dipole correction) then relaxed it for up to 12 steps, towards 0.12 eV/Å. Atoms tagged 0 stayed where the potentials put them, and those tagged 2 moved as one body. The undoped stacks' and crystalline oxides' values were calculated beforehand in the DFT code, with the same PAW files. A threshold shift is the vacuum step of a blank, which is the same stack with a layer of HfO₂, less this stack's.", "check_against_measurements": "This method missed its check: for six elements, differences between mean shifts were 0.32 V off, where 0.25 was allowed and predicting no change gives 0.44. That supports a large change's direction, and not its size. The other quantities are unchecked. No measured shift was compared for Th.", "limits": "There is no silicon channel, gate metal or fixed charge, and the layer was put at the interface by hand. The potentials have no explicit long-range electrostatics. PET-MAD's energies favour large dipoles more than r²SCAN's do, so it probably exaggerates differences between layers. The slab's free faces can set its gap. The melt's height is fixed by an assumed volume for each oxide, which the added thickness mostly repeats.", "note": "This is one small glass. Its step scatters from glass to glass by 0.6 to 1.2 V, depending on the layer, so only the mean of many is a prediction. A state's shares are as the DFT code divides it among the atoms, and another division would give other shares.", "zero_of_the_shifts": "The blank only adds HfO₂ to HfO₂, which should shift nothing, yet its vacuum step lies 0.26 ± 0.05 V from that of the stack with no layer, for an unknown cause. So the zero of these shifts is unsure by about that much, and those from the blank were mostly more negative than the measured ones.", "threshold_shift_of_all_cells_V": {"mean": -0.472, "standard_error": 0.069, "cells": 128, "mean_from_the_stack_with_no_layer": -0.207}, "r2SCAN": {"vacuum_step_hafnia_less_silica_eV": 0.133, "slab_gap_eV": 3.935, "highest_filled_state_shares": {"O": 0.95, "Si": 0.0, "Hf": 0.05, "La": 0.0, "Th": 0.0}, "lowest_empty_state_shares": {"O": 0.64, "Si": 0.18, "Hf": 0.02, "La": 0.04, "Th": 0.12}, "threshold_shift_V": -1.083, "largest_force_left_eV_per_angstrom": 0.089, "dopants": {"La": {"effective_coordination_number": 6.07, "oxygen_bond_angstrom": 2.463, "share_of_its_oxygens_on_Si": 0.46, "share_of_its_oxygens_on_Hf": 0.54}, "Th": {"effective_coordination_number": 5.5, "oxygen_bond_angstrom": 2.332, "share_of_its_oxygens_on_Si": 0.43, "share_of_its_oxygens_on_Hf": 0.48}}, "Si_O_Si_bridges": 41, "oxygens_on_one_Si": 14, "O_O_bonds": 0}, "structure_from_the_learned_potentials": {"cell_angstrom": [10.5, 10.5, 29.0], "elements": "O O O O Si O O Si O O O Si O O Si O O Si O O O O O O O O O O Si O Si O Si O O Si O Si O O O O Si O Si O O Si O O Si Si Si O O Si O O O O O Si Si O Si Si O Si Si Si O O O O O O O O O O Hf Hf Hf Hf Hf O Hf O O Hf Hf O O O O O O O O Hf O O O Hf Hf O Hf O O Hf Hf O Hf O O Hf O O O O O O Hf O O Hf Hf Hf O O Hf Hf Hf O Hf O O O O O O O O O La O La O O O O O O La O Th O La O O Th Th O Th O O", "tags": "0100001010110000100011001011011001110111011010101010100011111110001101102121212122212111221212222211221212211112222121111221121121112222111112211111111111111111111111", "positions_angstrom": [[1.927, 1.31, 7.4], [5.526, 4.793, 16.317], [3.949, 4.829, 5.628], [0.362, 1.265, 5.279], [1.901, 1.433, 5.767], [4.692, 8.739, 5.144], [4.659, 5.31, 13.721], [2.369, 4.428, 5.758], [0.622, 0.015, 9.581], [0.579, 6.617, 7.202], [0.452, 6.532, 11.777], [4.942, 6.632, 12.835], [9.398, 4.539, 6.979], [5.057, 4.369, 7.829], [8.849, 8.543, 5.824], [2.846, 0.21, 5.252], [3.757, 9.169, 11.259], [0.757, 1.27, 8.516], [10.086, 7.746, 5.103], [2.122, 8.178, 5.623], [8.559, 9.78, 9.632], [5.995, 2.96, 12.424], [7.41, 8.107, 5.191], [7.438, 3.297, 8.205], [5.415, 2.709, 9.869], [5.612, 6.641, 6.438], [4.63, 7.862, 9.25], [2.132, 7.278, 9.888], [5.364, 5.053, 6.398], [0.059, 3.676, 11.837], [4.756, 2.672, 11.374], [6.166, 9.104, 7.262], [8.04, 3.655, 6.728], [1.262, 1.437, 12.148], [0.259, 5.333, 9.338], [7.263, 6.222, 10.801], [9.86, 1.13, 7.711], [8.753, 8.291, 9.009], [5.314, 10.343, 9.458], [1.012, 2.525, 9.532], [2.357, 2.89, 5.205], [8.526, 5.646, 11.71], [2.204, 2.211, 15.667], [6.804, 4.389, 5.917], [0.475, 2.327, 11.068], [1.598, 4.3, 7.214], [6.627, 2.664, 16.965], [5.981, 8.136, 5.955], [9.462, 1.578, 10.774], [1.528, 5.65, 5.004], [5.023, 10.233, 11.068], [9.491, 1.085, 6.124], [6.105, 3.837, 8.969], [8.904, 10.156, 5.672], [3.611, 9.394, 7.45], [0.962, 7.053, 5.685], [3.508, 3.627, 11.545], [7.638, 7.297, 9.656], [6.642, 4.935, 10.054], [10.149, 7.852, 9.661], [3.752, 6.636, 11.687], [9.593, 6.462, 12.77], [3.559, 7.733, 10.487], [8.875, 8.168, 7.398], [4.966, 9.235, 8.341], [0.256, 5.11, 7.717], [4.895, 7.872, 13.874], [9.761, 10.434, 10.536], [3.306, 9.262, 5.851], [0.642, 6.712, 10.159], [6.274, 6.776, 11.927], [8.444, 2.309, 5.904], [2.534, 6.603, 23.934], [2.502, 0.626, 19.93], [2.53, 1.354, 23.937], [3.222, 2.797, 14.501], [6.031, 9.043, 23.993], [4.075, 3.066, 18.805], [4.278, 1.393, 21.983], [3.045, 8.169, 19.181], [9.532, 5.232, 22.463], [4.282, 2.646, 23.567], [0.783, 7.895, 23.565], [0.534, 1.274, 19.719], [7.78, 7.896, 23.564], [0.364, 10.464, 18.077], [6.107, 9.281, 17.749], [6.346, 2.594, 19.695], [7.781, 1.396, 21.982], [0.782, 2.645, 23.565], [9.774, 4.337, 18.699], [2.532, 9.044, 23.996], [4.104, 5.608, 18.174], [0.783, 4.117, 22.177], [0.778, 1.394, 21.981], [2.532, 3.794, 23.994], [9.53, 6.6, 23.935], [7.779, 6.645, 21.98], [7.739, 5.075, 18.405], [9.277, 9.119, 17.2], [6.03, 6.602, 23.935], [9.532, 3.791, 23.988], [7.376, 8.756, 16.215], [2.534, 10.482, 22.468], [0.344, 0.339, 13.648], [6.031, 1.353, 23.937], [6.031, 5.232, 22.464], [7.744, 0.085, 18.034], [9.372, 5.452, 20.314], [7.71, 6.59, 19.787], [4.564, 1.441, 19.854], [7.781, 9.368, 22.177], [6.032, 10.482, 22.467], [9.532, 9.04, 23.988], [6.032, 3.794, 23.991], [7.754, 1.152, 19.783], [4.279, 6.643, 21.978], [4.446, 8.819, 16.538], [5.927, 7.782, 19.052], [4.672, 0.199, 18.286], [5.943, 5.474, 20.271], [4.281, 4.116, 22.177], [4.281, 7.894, 23.565], [0.738, 1.949, 14.969], [2.075, 5.737, 15.18], [7.782, 2.646, 23.565], [4.205, 6.73, 19.876], [5.927, 4.105, 18.251], [4.282, 9.366, 22.178], [9.636, 4.221, 16.635], [2.464, 4.325, 18.605], [0.273, 5.811, 15.994], [9.533, 10.482, 22.465], [0.785, 9.368, 22.178], [2.532, 5.231, 22.464], [7.781, 4.118, 22.176], [6.087, 0.097, 20.376], [7.736, 3.559, 14.47], [1.805, 9.672, 14.094], [8.799, 1.303, 13.496], [10.424, 7.687, 16.448], [9.532, 1.35, 23.937], [0.781, 6.643, 21.98], [8.599, 7.998, 18.711], [3.972, 10.091, 14.169], [6.226, 9.873, 12.055], [8.784, 2.103, 16.143], [9.202, 2.352, 18.837], [2.89, 0.798, 16.109], [0.957, 3.23, 19.471], [9.469, 10.206, 15.336], [6.09, 0.686, 14.714], [8.809, 7.749, 13.269], [4.16, 6.523, 15.893], [9.488, 0.228, 20.408], [5.572, 3.084, 14.916], [10.09, 5.515, 13.981], [2.143, 4.53, 13.06], [0.876, 5.488, 17.986], [2.11, 3.252, 16.871], [8.289, 3.145, 12.453], [7.641, 9.618, 13.936], [2.744, 5.346, 20.347], [2.628, 9.754, 17.82], [4.342, 1.104, 11.625], [9.938, 9.841, 12.012]]}, "structure_after_r2SCAN": {"cell_angstrom": [10.5, 10.5, 29.0], "elements": "O O O O Si O O Si O O O Si O O Si O O Si O O O O O O O O O O Si O Si O Si O O Si O Si O O O O Si O Si O O Si O O Si Si Si O O Si O O O O O Si Si O Si Si O Si Si Si O O O O O O O O O O Hf Hf Hf Hf Hf O Hf O O Hf Hf O O O O O O O O Hf O O O Hf Hf O Hf O O Hf Hf O Hf O O Hf O O O O O O Hf O O Hf Hf Hf O O Hf Hf Hf O Hf O O O O O O O O O La O La O O O O O O La O Th O La O O Th Th O Th O O", "tags": "0100001010110000100011001011011001110111011010101010100011111110001101102121212122212111221212222211221212211112222121111221121121112222111112211111111111111111111111", "positions_angstrom": [[1.927, 1.31, 7.4], [5.32, 4.808, 16.098], [3.949, 4.829, 5.628], [0.362, 1.265, 5.279], [1.901, 1.433, 5.767], [4.692, 8.739, 5.144], [4.602, 5.441, 13.576], [2.369, 4.428, 5.758], [0.61, -0.022, 9.536], [0.579, 6.617, 7.202], [0.415, 6.6, 11.714], [4.935, 6.748, 12.714], [9.398, 4.539, 6.979], [5.057, 4.369, 7.829], [8.849, 8.543, 5.824], [2.846, 0.21, 5.252], [3.579, 9.295, 11.098], [0.757, 1.27, 8.516], [10.086, 7.746, 5.103], [2.122, 8.178, 5.623], [8.52, 9.808, 9.608], [5.874, 3.021, 12.322], [7.41, 8.107, 5.191], [7.438, 3.297, 8.205], [5.4, 2.66, 9.792], [5.612, 6.641, 6.438], [4.636, 7.882, 9.242], [2.086, 7.302, 9.775], [5.364, 5.053, 6.398], [0.083, 3.633, 11.822], [4.66, 2.756, 11.26], [6.166, 9.104, 7.262], [8.04, 3.655, 6.728], [1.221, 1.293, 12.137], [0.236, 5.341, 9.327], [7.228, 6.232, 10.688], [9.86, 1.13, 7.711], [8.704, 8.324, 8.989], [5.238, 10.433, 9.362], [1.042, 2.493, 9.55], [2.357, 2.89, 5.205], [8.516, 5.656, 11.536], [2.034, 2.492, 15.347], [6.804, 4.389, 5.917], [0.504, 2.274, 11.091], [1.598, 4.3, 7.214], [6.409, 2.678, 16.79], [5.981, 8.136, 5.955], [9.476, 1.564, 10.729], [1.528, 5.65, 5.004], [4.871, 10.345, 10.944], [9.491, 1.085, 6.124], [6.09, 3.812, 8.945], [8.904, 10.156, 5.672], [3.611, 9.394, 7.45], [0.962, 7.053, 5.685], [3.445, 3.759, 11.291], [7.572, 7.302, 9.537], [6.585, 4.931, 10.006], [10.092, 7.874, 9.637], [3.692, 6.777, 11.621], [9.51, 6.469, 12.653], [3.479, 7.819, 10.396], [8.875, 8.168, 7.398], [4.966, 9.235, 8.341], [0.256, 5.11, 7.717], [4.962, 8.03, 13.691], [9.758, 10.424, 10.508], [3.306, 9.262, 5.851], [0.602, 6.75, 10.096], [6.249, 6.825, 11.79], [8.444, 2.309, 5.904], [2.235, 6.689, 23.585], [2.221, 0.659, 19.587], [2.23, 1.439, 23.588], [2.973, 3.03, 14.107], [5.732, 9.129, 23.643], [3.757, 3.096, 18.44], [3.98, 1.479, 21.633], [2.824, 8.208, 18.548], [9.233, 5.318, 22.113], [3.983, 2.732, 23.217], [0.484, 7.981, 23.215], [0.269, 1.306, 19.41], [7.481, 7.982, 23.215], [0.102, 10.534, 17.739], [5.854, 9.417, 17.458], [6.016, 2.672, 19.462], [7.482, 1.482, 21.632], [0.483, 2.731, 23.216], [9.528, 4.412, 18.414], [2.233, 9.129, 23.647], [3.891, 5.652, 17.899], [0.484, 4.203, 21.827], [0.479, 1.48, 21.631], [2.233, 3.88, 23.645], [9.231, 6.686, 23.585], [7.48, 6.731, 21.63], [7.486, 5.144, 18.106], [9.056, 9.102, 16.985], [5.731, 6.688, 23.585], [9.233, 3.877, 23.638], [7.162, 8.772, 15.981], [2.235, 10.568, 22.118], [0.196, 0.284, 13.671], [5.732, 1.439, 23.588], [5.732, 5.318, 22.114], [7.512, 0.161, 17.72], [9.089, 5.526, 20.01], [7.437, 6.65, 19.478], [4.251, 1.492, 19.514], [7.482, 9.454, 21.827], [5.733, 10.568, 22.118], [9.233, 9.126, 23.638], [5.733, 3.88, 23.642], [7.464, 1.244, 19.47], [3.98, 6.729, 21.628], [4.256, 9.023, 16.128], [5.669, 7.842, 18.664], [4.386, 0.275, 17.949], [5.641, 5.559, 19.931], [3.982, 4.202, 21.828], [3.982, 7.98, 23.215], [0.561, 1.958, 14.854], [1.975, 6.099, 14.897], [7.483, 2.732, 23.216], [3.918, 6.864, 19.519], [5.669, 4.18, 18.04], [3.983, 9.452, 21.828], [9.46, 4.252, 16.391], [2.217, 4.428, 18.311], [0.195, 5.809, 15.787], [9.234, 10.567, 22.116], [0.486, 9.454, 21.829], [2.233, 5.317, 22.115], [7.482, 4.204, 21.826], [5.806, 0.146, 20.011], [7.557, 3.517, 14.333], [1.656, 9.751, 14.486], [8.683, 1.282, 13.359], [10.111, 7.634, 16.191], [9.233, 1.435, 23.588], [0.482, 6.728, 21.631], [8.378, 8.088, 18.533], [3.816, 10.196, 13.933], [6.075, 9.932, 11.889], [8.591, 2.096, 16.008], [8.928, 2.437, 18.575], [2.941, 1.258, 15.907], [0.744, 3.231, 19.057], [9.282, 10.176, 15.146], [5.896, 0.687, 14.529], [8.69, 7.731, 13.133], [4.062, 6.651, 15.718], [9.185, 0.29, 20.068], [5.376, 3.069, 14.775], [9.963, 5.454, 13.81], [2.126, 4.838, 12.81], [0.612, 5.614, 17.803], [1.838, 3.732, 16.36], [8.249, 3.15, 12.37], [7.441, 9.588, 13.773], [2.459, 5.483, 20.008], [2.36, 9.906, 17.285], [4.186, 1.198, 11.523], [9.902, 9.787, 11.967]]}, "run_times": ["melt and quench of 2 cells with the learned potential PET-MAD, 64 runs (166 atoms): 2,621 to 6,286 s each on 4 vCPUs (AMD EPYC, Intel Xeon).", "r²SCAN relaxation, 128 runs (166 atoms): 142 to 2,035 s each on 16 vCPUs (AMD EPYC, Intel Xeon).", "HSE06 single point, 4 runs (166 atoms): 445 to 639 s each on 16 vCPUs (AMD EPYC)."]}